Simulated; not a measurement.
{"formula": "Ti5PdZn4", "space_group": "Pmmm", "property": "plasma frequency and Fermi velocity", "method": {"name": "r²SCAN", "program": "The DFT code and BoltzTraP2 26.3.1", "known_error": "In our tests on 28 metals, its plasma frequencies missed the measured ones by 13% in the median and were mostly too high, most of all in the magnets Fe and FeSn, at 1.7 and 2.6 times the measured."}, "notes": ["BoltzTraP2 interpolated the bands from 5691 irreducible k-points. The sums over the Fermi surface are at 300 K, without spin–orbit coupling. The plasma frequency is Drude's, unscreened. All electrons are taken to have one mean free path λ, which isn't calculated. Correlations that make electrons heavier are left out.", "These are the figures of the magnetic order that is given, and can change much with that order.", "The remaining notes are on the crystal's structure and ground state.", "r²SCAN can give a metal moments that are too large, or that the real one lacks, and can choose the wrong order."], "caution": "The crystal's structure or ground state is in some doubt; see the notes after the results.", "structure": {"cell": {"a": 2.811, "b": 3.889, "c": 14.074}, "sites": [["Ti", "1a", 0, 0, 0], ["Ti", "2q", 0, 0, 0.2005], ["Ti", "2q", 0, 0, 0.3992], ["Pd", "1h", 0.5, 0.5, 0.5], ["Zn", "2t", 0.5, 0.5, 0.0996], ["Zn", "2t", 0.5, 0.5, 0.2999]], "relaxed_in": "r²SCAN", "starting_structure": "a calculated one from the Alexandria database"}, "values": {"plasma_frequency_eV": 3.57, "rms_fermi_velocity_1e5_m_per_s": 3.65, "resistivity_times_mean_free_path_1e-16_ohm_m2": 15.1, "lowest_plasma_frequency_eV": 3.25, "highest_plasma_frequency_eV": 3.87, "resistivity_times_mean_free_path_along_best_axis_1e-16_ohm_m2": 13.1, "resistivity_times_mean_free_path_along_worst_axis_1e-16_ohm_m2": 17.6}, "ground_state": {"method": "r²SCAN", "program": "dft", "energy_above_hull_meV_per_atom": 16, "magnetic_order": "antiferromagnetic", "kind_of_order_is_decided_in_this_method": false}, "notes_on_the_results": {"notes": ["The plasma frequency is 3.87 eV along a, 3.55 along c and 3.25 along b, with a root mean square of 3.57. On their own k-mesh, these sums have 0.56 states per eV and atom at the Fermi level.", "The resistivity times λ is 13.1 × 10⁻¹⁶ Ω m² along a, 15.3 along c and 17.6 along b, with a harmonic mean of 15.1.", "The remaining notes are on the crystal's structure and ground state.", "The crystal's relaxation began in space group P4/mmm with 10 atoms in the primitive cell, and didn't keep that symmetry.", "The magnetic order is undecided, since the lowest states are too close to rank with confidence.", "Against the structure on which the magnetic orders were first compared, the lowest one's relaxation strains the crystal by up to 18.8%."]}, "run_times": {"this_property": ["r²SCAN single point with band energies, 26 runs (20 atoms, 288 k-points, spin-polarised): from 75 s (bands at 60 k-points) to 3.1 min (bands at 517 k-points) on 16 vCPUs (Intel Xeon), summing to 58 min.", "BoltzTraP2, band interpolation and Boltzmann transport, 5 runs (20 atoms): from 3 s (26 bands, 60 irreducible k-points) to 29 s (28 bands, 2,115 irreducible k-points) on 4 vCPUs (AMD EPYC), summing to 49 s.", "BoltzTraP2, band interpolation and Boltzmann transport (20 atoms, 28 bands, 5,691 irreducible k-points): 2.0 min on 32 vCPUs (AMD EPYC).", "Together these used 17 vCPU-hours."]}}